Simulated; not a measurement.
{"property": "XPS core-level shifts at a defect", "host": "monoclinic HfO₂", "formula": "HfO2", "space_group": "P2_1/c", "defect": "Ba on a site of Hf", "symbol": "Ba_Hf(-2)", "charge": -2, "series": ["Core-level shifts of the host's atoms around a guest on a site of Hf in monoclinic HfO₂"], "method": "Every value is calculated by DFT, and not measured, in the plane-wave PAW program VASP 6.6.1. The cell has 144 sites, on a lattice from r²SCAN in our DFT code, with one mean-value k-point, a cutoff of 410 eV and the PAW files Ba_sv, Hf_sv_GW and O. The start is the lowest state of this charge in an earlier search of many sites, shapes and spins, in r²SCAN and HSE06. Its relaxation is in the meta-GGA r²SCAN, as a closed shell. That state's bonds, charges and core levels are used to choose at most three atoms, within 5.5 Å of the defect. On that structure, r²SCAN, the screened hybrid HSE06 and the GGA PBEsol give each one's binding energy as the difference of two total energies (ΔSCF), without and with a whole core hole. Its electron leaves the cell, the valence electrons relax, and the atoms and the other core electrons are held. The hole has no spin, and there is no spin–orbit coupling. Such an energy holds a constant of the PAW file, so only its shift is given, from a reference in the same supercell. Our own code aligns each cell with the perfect one by its far atoms' core levels, and takes out the potential of a charged defect's images, as Kumagai and Oba's point charges (Phys. Rev. B 89, 195205) in the crystal's calculated static permittivity. Bader charges are from critic2, with the smooth valence density summed in the whole density's basins, so they can differ from all-electron ones. The warm-ups start from neutral atoms' density, which in a charged cell draws a harmless warning from VASP's mixer (BRMIX).", "definitions": "A positive shift is to a higher binding energy. It's that between two peaks of one sample, with one Fermi level, in the limit of few defects. A defect that moves the Fermi level also moves all the peaks together, which isn't counted. A charged defect's own potential is counted, with no screening by free carriers or by a nearby defect of the other sign. The initial-state part is from the Kohn–Sham core level in the ground state, and the screening part is the rest, which is negative where the electrons screen the hole better than at the reference. The final state is the one that an SCF with a closed shell reached, and there are no satellites, widths or intensities. Few atoms lie beside a dilute defect, so a shift doesn't show that its peak could be seen. A small v is a vacancy.", "lab_check": "This method missed its lab check, whose mark was a mean miss of 25%. On 36 shifts of a host's atom with one or two known bonds changed, r²SCAN's mean miss was 0.63 eV, or 56% of the measured shifts' mean size (59% in HSE06 and 52% in PBEsol). Of the 34 that were measured at 0.3 eV or more, it gave 33 the right sign and 1 almost no shift, but it gave the smaller shift of Si–H in silicon the wrong sign. All are lines of O, C, Si, Ge or As, so no metal's line was checked, and none was measured at a lone defect in a bulk crystal. They are of the same bond at a surface, at an interface or in a film, where its strain, screening and charge differ. Our shift was too large in 13 of the 14 where our defect was charged (mostly O–H), and too small in 15 of the 22 where it was neutral. On 6 shifts between two forms of a guest, mostly in heavily doped or implanted samples, r²SCAN's mean miss was 2.55 eV (89%), with every sign right. Most of that miss is from two shifts in SiO₂ between forms of opposite charge, which it made about 2.5 times too large.", "known_error": "In our tests in r²SCAN, a cell about twice as large moved 35 shifts at 16 charged defects by a mean 0.02 eV (1.5% of their mean size) and at most 0.08, and 12 shifts at 6 neutral ones by a mean 0.04 eV (6%) and at most 0.15, at a deep defect in silicon. A cutoff of 600 eV with harder PAW files for the light elements moved 20 shifts by a mean 0.01 eV (0.7%). Like atoms' core levels in the perfect cells differ by up to 0.04 eV, and mostly by under 0.01, so a shift of under 0.1 eV means little. Searching 61 defects again, with three times the random moves, found a lower state at 7 of their 183 stable charges (4%).", "notes": ["Ba's own line isn't given, as this defect is the reference for Ba's other forms in this crystal.", "In our tests on a few gas molecules, this PAW file for Hf, with its frozen core, made Hf 4f shifts from the HfO₂ molecule's line about 0.3 eV (19%) larger than all-electron ΔSCF's in PySCF."], "lines": [{"line": "O 1s", "atom": "O3", "which": "the O whose bonds the defect changes most, or one of several such, which is on or near a site of its own, 2.4 Å from the nearest part of the defect", "neighbours_in_r²SCAN": "2 Hf at 1.94 to 2.04 Å and 1 Ba at 2.40 Å", "Bader_charge_in_r²SCAN_e": -1.27, "against": "the line of O on the same kind of site in the perfect crystal", "shift_eV": {"r²SCAN": -1.09, "HSE06": -1.12, "PBEsol": -1.04}, "shift_from_the_mean_line_of_all_its_sites_eV": {"r²SCAN": -1.34, "HSE06": -1.38, "PBEsol": -1.28}, "agreement_between_methods": "The three methods agree on the sign. They span 0.08 eV, or 7% of their mean size.", "parts_in_r²SCAN_eV": {"initial_state": -1.08, "screening": -0.01}, "alignment_and_images_included_in_r²SCAN_eV": -0.37, "reference_sites_in_r²SCAN": [{"share": 0.5, "neighbours": "4 Hf at 2.14 to 2.25 Å", "Bader_charge_e": -1.35, "shift_from_the_mean_eV": 0.24}, {"is_this_atom's": true, "share": 0.5, "neighbours": "3 Hf at 2.04 to 2.14 Å", "Bader_charge_e": -1.29, "shift_from_the_mean_eV": -0.24}]}, {"line": "Hf 4f", "atom": "Hf9", "which": "of the Hf at and around the defect, the one with the largest initial-state shift, which is on or near a site of its own, 3.4 Å from the nearest part of the defect", "neighbours_in_r²SCAN": "7 O at 2.01 to 2.36 Å", "Bader_charge_in_r²SCAN_e": 2.61, "against": "the line of Hf in the perfect crystal", "shift_eV": {"r²SCAN": -0.63, "HSE06": -0.64, "PBEsol": -0.62}, "agreement_between_methods": "The three methods agree on the sign. They span 0.02 eV, or 3% of their mean size.", "parts_in_r²SCAN_eV": {"initial_state": -0.6, "screening": -0.03}, "alignment_and_images_included_in_r²SCAN_eV": -0.36, "reference_sites_in_r²SCAN": [{"neighbours": "7 O at 2.04 to 2.25 Å", "Bader_charge_e": 2.65}]}], "structure_in_r²SCAN": {"shape": "One Ba lies on a 7-fold site of Hf, with 7 O at 2.36 to 2.61 Å.", "largest_force_eV_per_Å": 0.04, "triplet_above_the_closed_shell_at_this_structure_and_k_point_eV": 4.56, "nearest_and_most_shifted_atoms": {"columns": "atom, x, y and z (Å from the defect's middle), Bader charge (e), and initial-state shift (eV; Hf 4f and O 1s) from its own site in the perfect crystal, or for one of the defect's own atoms from its reference", "rows": ["Ba1 0.000 0.000 0.000 +1.56 –", "O2 -2.150 -0.869 -0.430 -1.29 -0.91", "O3 -1.075 2.044 0.652 -1.27 -1.08", "O4 0.968 -1.542 1.585 -1.33 -0.80", "O5 1.407 -1.587 -1.385 -1.33 -0.71", "O6 -0.737 0.823 -2.305 -1.28 -0.85", "O7 1.349 1.337 1.732 -1.35 -0.86", "O8 1.825 1.403 -1.220 -1.35 -0.86", "Hf9 -2.428 -0.255 -2.334 +2.61 -0.60", "Hf10 2.391 -2.464 0.363 +2.64 -0.34", "Hf11 -0.364 2.378 2.533 +2.63 -0.51", "O12 -2.043 -1.769 2.231 -1.31 -0.23", "Hf13 1.910 -0.262 2.996 +2.63 -0.40", "Hf14 2.271 2.734 0.348 +2.65 -0.35", "Hf15 2.759 -0.259 -2.281 +2.64 -0.42", "Hf16 0.533 2.300 -2.723 +2.62 -0.50", "O17 -4.237 -1.407 -1.360 -1.33 -0.89"]}, "primitive_cell_Å": ["5.1136 0.0000 -0.0068", "0.0000 5.1816 0.0000", "-0.8647 0.0000 5.2237"], "supercell_matrix": [[-1, 2, -1], [1, 2, 1], [2, -1, -1]], "nearest_image_Å": 12.4}, "run_times": ["r²SCAN relaxation in VASP, with core levels and a triplet's single point (144 atoms): 2,510 s on 16 vCPUs (Intel Xeon).", "r²SCAN relaxation of the perfect cell in VASP, with core levels and Bader charges (144 atoms): 341 s on 16 vCPUs (AMD EPYC).", "r²SCAN single point in VASP, and its Bader charges in critic2, 2 runs (144 atoms): 274 to 318 s each on 16 vCPUs (AMD EPYC).", "r²SCAN single points without a core hole and with each, in VASP, from a semilocal warm-up, 3 runs (144 atoms): 580 to 891 s each on 16 vCPUs (AMD EPYC).", "HSE06 single point without a core hole, in VASP, from a semilocal warm-up, 2 runs (144 atoms): 1,096 to 2,095 s each on 16 vCPUs (AMD EPYC, Intel Xeon).", "HSE06 single point with a core hole, in VASP, from a semilocal warm-up, 5 runs (144 atoms): 1,254 to 1,667 s each on 16 vCPUs (AMD EPYC, Intel Xeon).", "PBEsol single points without a core hole and with each, in VASP, from a semilocal warm-up, 3 runs (144 atoms): 370 to 735 s each on 16 vCPUs (AMD EPYC).", "PBEsol single point without a core hole, in VASP, from a semilocal warm-up (144 atoms): 222 s on 16 vCPUs (AMD EPYC)."]}